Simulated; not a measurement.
{"formula": "BaZn3Sn4O12", "space_group": "Im-3", "property": "point defect", "of": {"defect": "Sn on Zn's site"}, "method": {"name": "r²SCAN supercell at one k-point, searched from several starting structures in PBEsol, relaxed in VASP, given its energies by single points in our DFT code, corrected for its size, and set against HSE06's band edges", "program": "VASP 6.6.1 for the supercells' structures, with our DFT code for their energies, our DFT code for the band edges and the permittivity, and pydefect 0.10.1 for the correction", "known_error": "This sort of defect wasn't checked systematically, but donors' levels deeper than 0.1 eV were 0.4 eV from measured ones on average, and anion vacancies' 0.6 eV; formation energies were 0.5 eV off for Schottky and Frenkel pairs, nearly all in halides, and a like calculation of neutral oxygen vacancies was 0.8 eV off. All those tests but the oxygen vacancies' had VASP's energies for the supercells, and not our DFT code's. The cells weren't relaxed again in our DFT code, which would usually change the energies only slightly."}, "notes": ["Charges from +2 to 0 were calculated, in a supercell of 80 atoms whose images lie 11.0 Å apart. There, at one mean-value k-point, away from Γ, VASP relaxed nine defect structures with PBEsol, and then, with r²SCAN, the best at each charge that the defect held. A relaxation stops, often at its first step in the second functional, once it is predicted to gain under 4 meV more in the first or 8 meV in the second, and that gain is counted. One that runs out of steps may have up to 50 meV left. The size correction (after Kumagai and Oba) uses a static permittivity of 22.", "The remaining notes are on the crystal's structure and ground state.", "The gap of an oxide of Zn, Cd, In or tetravalent Sn in r²SCAN is often half the real one."], "caution": "Some of these results are doubtful; see the notes after them.", "structure": {"cell": {"a": 7.794}, "sites": [["Ba", "2a", 0, 0, 0], ["Zn", "6b", 0, 0.5, 0.5], ["Sn", "8c", 0.25, 0.25, 0.25], ["O", "24g", 0, 0.1814, 0.3104]], "relaxed_in": "r²SCAN", "starting_structure": "a calculated one from the Alexandria database"}, "values": {"host_band_gap_eV": 2.95, "stable_charges": [2, 1, 0], "further_charges_may_be_stable": true, "transition_levels": [{"charges": "+2/+1", "above_valence_band_eV": 2.93, "below_conduction_band_eV": 0.03, "kind": "shallow donor"}, {"charges": "+1/0", "above_valence_band_eV": 2.95, "below_conduction_band_eV": 0.01, "kind": "shallow donor"}], "formation_energy_with_fermi_level_at_valence_band_top_eV": {"+2": -5.34, "+1": -2.42, "0": 0.53}, "formation_energy_with_fermi_level_in_mid_gap_eV": -2.39, "growth_for_these_energies": {"favours_the_defect": "most", "chemical_potentials_from_elements_at_0_K_eV": {"Sn": 0.0, "Zn": -0.47}, "in_equilibrium_with": ["the phases into which the crystal would decompose, in its place", "elemental Sn", "solid SnO₂ from the Materials Project", "solid ZnO from the Materials Project"]}, "opposite_growth": {"chemical_potentials_from_elements_at_0_K_eV": {"Sn": -3.41, "Zn": -2.17}, "in_equilibrium_with": ["the phases into which the crystal would decompose, in its place", "O₂ gas at 1000 K and 1 bar", "solid SnO₂ from the Materials Project", "solid ZnO from the Materials Project"], "adds_to_formation_energy_eV": 1.7}}, "ground_state": {"method": "r²SCAN", "program": "our DFT code", "energy_above_hull_meV_per_atom": 79, "magnetic_order": "none"}, "notes_on_the_results": {"notes": ["Aligned by the mean electrostatic potential, HSE06's valence-band top lies 0.91 eV below r²SCAN's, and its conduction-band bottom 0.16 eV above r²SCAN's, whose gap is 1.89 eV with the supercell's settings. These values leave out spin–orbit coupling, which hardly changes the ground state's gap. Unless it is said below, a deep level stays put while those edges move, so its depth changes by that edge's shift.", "The formation energies and levels are from single points in our DFT code with r²SCAN, at the same k-point, on the structures that VASP relaxed: the perfect cell's and the defect's at charges of +2 and 0. The elements' energies are our DFT code's too, as the chemical potentials are. The structures, the spins, the orbitals that decide which states count and the band masses are VASP's. So are r²SCAN's own gap and band edges above.", "The level (+2/+1) is shallow: no deeper state of its electron was found by a search that began in PBEsol, and a hydrogen-like model with a calculated band mass of 0.24 free-electron masses binds it by roughly 0.027 eV. The level (+1/0) is shallow: no deeper state of its electron was found by a search that began in PBEsol, and a hydrogen-like model with a calculated band mass of 0.24 free-electron masses binds it by under 0.01 eV.", "At a charge of +2, it has 6 O at 2.09 to 2.20 Å, where Zn had 4 O at 2.04 Å, and lies 0.5 Å off the site.", "These energies put the crystal 79 meV per atom above its competing phases of other formulas, so it is taken as level with them, which narrows the chemical potentials' range or fixes them.", "No run was made at a negative charge, since the search stops where PBEsol shows no level of the defect's own for more electrons, so such a state isn't ruled out.", "O₂ is taken as no richer than at 1000 K and 1 bar, and all else is at 0 K. With the Fermi level less than 2.67 eV above the valence-band top its energy is below zero, so it would form until it had pushed the Fermi level back. No growth is in equilibrium with so unstable a crystal. Its own atoms' chemical potentials are on average 0.08 eV higher than those that are used, and one element's may be many times that, which would shift the formation energies, but not the levels.", "Only the nearest neighbours are listed, so longer bonds may be left out. HSE06 often makes so wide a gap too narrow, by a few tenths of an eV or, in the widest, by over 2 eV, so levels may lie further from one edge or both than is given, and one just inside the true gap may be missed. The edges' error also passes into the formation energies of charged states, and of those with a shallow or localised carrier."]}, "run_times": {"this_property": ["Our DFT code, r²SCAN single point (20 atoms, 32 k-points): 7 s on 4 vCPUs (Intel Xeon).", "Our DFT code, HSE06 single point with band energies (20 atoms, 32 k-points, bands at 1 k-point): 53 s on 16 vCPUs (Intel Xeon).", "Our DFT code, r²SCAN single point with band energies (20 atoms, 5×5×5 k-mesh, bands at 4 k-points): 11 s on 4 vCPUs (Intel Xeon).", "Our DFT code, r²SCAN DFPT Γ-point phonons, permittivity and Born charges with their ground state (20 atoms, 4×4×4 k-mesh, further k-points of its own for the field's response): 71 s on 16 vCPUs (Intel Xeon).", "Our DFT code, r²SCAN DFPT Γ-point phonons with their ground state (20 atoms, 256 k-points): 1.7 min on 16 vCPUs (Intel Xeon).", "pydefect, finite-size charge corrections, 8 runs: 2 to 3 s each on 4 vCPUs (AMD EPYC), summing to 23 s.", "Our DFT code, r²SCAN single point, 3 runs (80 atoms, 1 k-point): from 25 s to 58 s on 4 vCPUs (Intel Xeon), summing to 1.9 min.", "Its runs, timed or not, include those on the perfect crystal, and any on an element, but not those behind its hull of competing phases."]}}